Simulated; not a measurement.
{"formula": "Ca3Ru2Zn9", "space_group": "Immm", "property": "Mössbauer parameters", "of": {"nucleus": "99Ru"}, "method": {"name": "r²SCAN", "program": "dft", "known_error": "In our tests its isomer shifts missed 11 measured ones by 0.06 mm/s on average, of a range of 1.9."}, "notes": ["The parameters are for atoms at rest. Velocities are for the γ ray of 89.4 keV. The coupling is eQVzz, for the excited level's tabulated quadrupole moment Q of +231 mb (Stone, IAEA, INDC(NDS)-0833, 2021).", "The isomer shift is against Ru metal, from the density at the nucleus by a straight line that is fitted to the measured shifts of 11 sites. Four of those are complex ions, which we calculated in salts of our own choice. We haven't compared this nucleus's calculated couplings with measured ones."], "values": {"sites": {"Ru": {"isomer_shift_mm_per_s": -0.42, "quadrupole_coupling_mm_per_s": 0.11, "Vzz_1e21_V_per_m2": 1.36, "asymmetry": 0.24, "Vzz_axis": "along a"}}}, "structure": {"cell": {"a": 4.262, "b": 9.241, "c": 12.724}, "sites": [["Ca", "2a", 0, 0, 0], ["Ca", "4i", 0, 0, 0.3018], ["Ru", "4h", 0, 0.1781, 0.5], ["Zn", "2d", 0.5, 0, 0.5], ["Zn", "8l", 0, 0.2789, 0.117], ["Zn", "8l", 0, 0.3557, 0.3443]], "relaxed_in": "r²SCAN", "starting_structure": "a calculated one from the Alexandria database"}, "ground_state": {"method": "r²SCAN", "program": "dft", "energy_above_hull_meV_per_atom": 28, "magnetic_order": "none"}, "notes_on_the_results": {"notes": ["By Löwdin's projections, Ru's d orbitals hold 7.99 electrons, and dxy + dx²−y² − (dxz + dyz)/2 − dz² is +0.04, with z along the axis of Vzz. These counts move charge from anions to cations, so they compare only between sites with like neighbours, and to about 0.03 electron. A positive imbalance makes Vzz more positive, but uneven p orbitals, which aren't counted, often outweigh it."]}, "run_times": {"this_property": ["r²SCAN single point with electric field gradients, 2 runs (14 atoms): 11 s (400 k-points) and 21 s (768 k-points) on 16 vCPUs (AMD EPYC).", "r²SCAN single point (14 atoms, 400 k-points): 15 s on 16 vCPUs (AMD EPYC).", "Together these used 13 vCPU-minutes."]}}